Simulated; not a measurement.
{"formula": "RuBr3F", "space_group": "P2/c", "property": "Mössbauer parameters", "of": {"nucleus": "99Ru"}, "method": {"name": "r²SCAN+rVV10", "program": "dft", "known_error": "In our tests its isomer shifts missed 11 measured ones by 0.06 mm/s on average, of a range of 1.9."}, "notes": ["The parameters are for atoms at rest. Velocities are for the γ ray of 89.4 keV. The coupling is eQVzz, for the excited level's tabulated quadrupole moment Q of +231 mb (Stone, IAEA, INDC(NDS)-0833, 2021).", "The hyperfine field rests on the calculated magnetic order, leaves out its orbital and dipolar parts, which can be as large, and isn't given as a value. In our tests on two oxides, with parallel spins, it was 0.9 and 2.9 times the measured one.", "The isomer shift is against Ru metal, from the density at the nucleus by a straight line that is fitted to the measured shifts of 11 sites. Four of those are complex ions, which we calculated in salts of our own choice. We haven't compared this nucleus's calculated couplings with measured ones.", "The gradients are those of the magnetic state, whose order, uneven filling of the orbitals or slight distortion can give a site a gradient or an asymmetry that the structure's symmetry forbids.", "The gradient at Ru depends on how its open d shell is filled, which spin–orbit coupling, left out here, can change. In our tests on four salts of Fe with nearly degenerate d orbitals, the splittings were mostly 1.6 to 3 times too large.", "The remaining notes are on the crystal's structure and ground state.", "Without a U, r²SCAN+rVV10 can turn an insulating oxide or halide with moments into a metal.", "r²SCAN+rVV10 can give a metal moments that are too large, or that the real one lacks, and can choose the wrong order."], "caution": "The crystal's structure or ground state is in some doubt; see the notes after the results.", "structure": {"cell": {"a": 6.496, "b": 8.301, "c": 10.916, "beta": 94.84}, "sites": [["Ru", "4g", 0.0763, 0.1595, 0.1098], ["Br", "4g", 0.0036, 0.4502, 0.1233], ["Br", "4g", 0.1123, 0.1407, 0.5933], ["Br", "4g", 0.4023, 0.2004, 0.0376], ["F", "4g", 0.1832, 0.135, 0.2919]], "relaxed_in": "r²SCAN+rVV10", "starting_structure": "a calculated one from the Alexandria database"}, "values": {"sites": {"Ru": {"isomer_shift_mm_per_s": -0.57, "quadrupole_coupling_mm_per_s": -1.09, "Vzz_1e21_V_per_m2": -14.1, "asymmetry": 0.02, "Vzz_axis": "at 88° to its shortest bond (to F)", "contact_hyperfine_field_T": null}}}, "ground_state": {"method": "r²SCAN+rVV10", "program": "dft", "energy_above_hull_meV_per_atom": 117, "magnetic_order": "antiferromagnetic"}, "notes_on_the_results": {"notes": ["At Ru the calculation gives a contact hyperfine field of size 22.7 T.", "By Löwdin's projections, Ru's d orbitals hold 6.69 electrons, and dxy + dx²−y² − (dxz + dyz)/2 − dz² is −0.55, with z along the axis of Vzz. These counts move charge from anions to cations, so they compare only between sites with like neighbours, and to about 0.03 electron. A positive imbalance makes Vzz more positive, but uneven p orbitals, which aren't counted, often outweigh it.", "The remaining notes are on the crystal's structure and ground state.", "The ground state leaves out spin–orbit coupling, which is strong on Ru, and can change or remove the moments, and with them the order and any gap."]}, "run_times": {"this_property": ["r²SCAN+rVV10 single point with electric field gradients, 2 runs (20 atoms, spin-polarised): 4.1 min (160 k-points) and 5.1 min (320 k-points) on 16 vCPUs (Intel Xeon).", "r²SCAN+rVV10 single point (20 atoms, 160 k-points, spin-polarised): 4.1 min on 16 vCPUs (Intel Xeon).", "Together these used 3.5 vCPU-hours."]}}